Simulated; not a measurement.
{"formula": "AgCuAl2Te4", "space_group": "I-42m", "property": "electronic permittivity and Born charges", "method": {"name": "HSE06 perturbation theory, with the ions held, on the structure from r²SCAN+rVV10", "program": "dft", "known_error": "In our tests of HSE06 on 19 crystals without moments, the electronic permittivity was typically 2% from the measured one, and at worst 35% too low."}, "notes": ["Those differ slightly, which adds to the error of any difference between the runs, and can by itself fail a check.", "The indices and the reflectance, at normal incidence, hold well below the gap and above the vibrations, and the polarisability is by Clausius and Mossotti's relation. A single permittivity is a mean over directions, and the single index and the reflectance follow from the mean electronic permittivity. The principal indices are listed lowest first, and the birefringence is their spread.", "Tensors have x along a and y in the plane of a and b, and a Born tensor is that of the atom at its site's listed position, with a row for each direction of the field.", "The structure's stability wasn't tested in HSE06.", "The values leave out spin–orbit coupling.", "The remaining notes are on the crystal's structure and ground state.", "r²SCAN+rVV10 puts Cu's and Ag's filled d levels too high, so such a compound's gap is typically 0.6 to 1.1 eV too narrow, and can close.", "With spin–orbit coupling a gap in r²SCAN+rVV10 is usually too narrow, so it needn't be nearer the real one than the gap without."], "caution": "Some of these results are doubtful; see the notes after them.", "values": {"electronic_permittivity": 7.56, "refractive_index": 2.75, "principal_refractive_indices": [2.735, 2.735, 2.779], "birefringence": 0.043, "reflectance_below_the_gap": 0.218, "electronic_polarisability_Å3_per_formula_unit": 37.4, "electronic_permittivity_tensor": [[7.48, 0, 0], [0, 7.48, 0], [0, 0, 7.72]], "born_charges_e": [{"site": "Ag", "mean": 0.92, "tensor": [[0.89, 0, 0], [0, 0.89, 0], [0, 0, 1.0]]}, {"site": "Cu", "mean": 0.82, "tensor": [[0.75, 0, 0], [0, 0.75, 0], [0, 0, 0.97]]}, {"site": "Al", "mean": 2.45, "tensor": [[2.66, -0.07, 0], [0.07, 2.66, 0], [0, 0, 2.04]]}, {"site": "Te", "mean": -1.66, "tensor": [[-1.74, 0.62, 0.02], [0.62, -1.74, 0.02], [-0.01, -0.01, -1.51]]}]}, "structure": {"cell": {"a": 6.072, "c": 12.382}, "sites": [["Ag", "2a", 0, 0, 0], ["Cu", "2b", 0, 0, 0.5], ["Al", "4d", 0, 0.5, 0.25], ["Te", "8i", 0.2368, 0.2368, 0.3747]], "relaxed_in": "r²SCAN+rVV10", "starting_structure": "a calculated one from the Alexandria database"}, "ground_state": {"method": "r²SCAN+rVV10", "program": "dft", "energy_above_hull_meV_per_atom": 22, "magnetic_order": "none"}, "notes_on_the_results": {"notes": ["The field's k-mesh was a little too coarse. So HSE06's response is corrected by two thirds of the change that r²SCAN shows from that mesh to a converged one, since HSE06's electronic permittivity changed by about that share in our tests. Uncorrected, the mean electronic permittivity is 7.45.", "Where the gap without exact exchange is narrow or closed, as it is here, HSE06's electronic permittivity can be far off."]}, "run_times": {"this_property": ["HSE06 single point (8 atoms, 32 k-points): 20 s on 16 vCPUs (AMD EPYC).", "HSE06 DFPT permittivity and Born charges with their ground state (8 atoms, 32 k-points): 13 min on 16 vCPUs (AMD EPYC).", "HSE06 DFPT permittivity and Born charges with their ground state (8 atoms, 147 k-points): 61 min on 32 vCPUs (AMD EPYC).", "r²SCAN DFPT permittivity and Born charges with their ground state (8 atoms, 32 k-points): 2.2 min on 4 vCPUs (AMD EPYC).", "r²SCAN DFPT permittivity and Born charges with their ground state (8 atoms, 147 k-points): 2.8 min on 16 vCPUs (AMD EPYC).", "r²SCAN DFPT permittivity and Born charges with their ground state (8 atoms, 5×5×5 k-mesh, 9×9×9 k-mesh for the density and further k-points of its own for the field's response): 2.3 min on 16 vCPUs (AMD EPYC).", "Together these used 38 vCPU-hours."]}}